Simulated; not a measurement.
{"formula": "SrAl4O7", "space_group": "Pmn2_1", "property": "infrared spectrum", "method": {"name": "r²SCAN, from the harmonic vibrations at Γ and the Born charges", "program": "dft", "known_error": "In our tests of r²SCAN on 200 measured infrared and Raman lines of 41 crystals, half of the frequencies were within 1.6% and nine in ten within 7%, soft ones worst, but no intensity was compared with a measurement."}, "notes": ["By symmetry, the optical modes are 17A2, seen in Raman spectra alone; and 18A1 + 16B1 + 18B2, seen in both Raman and infrared spectra.", "Only a few kinds of bond are examined in naming a mode's motion, so it may also stretch others.", "The lines are at their harmonic, transverse frequencies. Stability away from Γ wasn't calculated. Intensities are areas, averaged over directions and for a mole of the formula as it's written. A relative one has the largest as 100, and is null where symmetry forbids the line. Brackets give the direction of the field that is absorbed. Only the main shares of the kinetic energy are given.", "The remaining notes are on the crystal's structure and ground state.", "The gap in r²SCAN is typically 20 to 30% too narrow, by our tests."], "structure": {"cell": {"a": 12.759, "b": 5.13, "c": 4.879}, "sites": [["Sr", "2a", 0, 0.1382, 0], ["Al", "4b", 0.1186, 0.6739, 0.4429], ["Al", "4b", 0.249, 0.1751, 0.4315], ["O", "2a", 0, 0.794, 0.327], ["O", "4b", 0.1312, 0.7431, 0.7907], ["O", "4b", 0.1349, 0.3459, 0.3608], ["O", "4b", 0.2235, 0.8589, 0.2882]], "relaxed_in": "r²SCAN", "starting_structure": "a calculated one from the Alexandria database"}, "values": {"infrared_active_lines": 52, "strongest_line_cm-1": 873, "its_intensity_km_per_mol": 1174, "total_intensity_km_per_mol": 7249, "highest_polar_longitudinal_frequency_cm-1": 978, "lines": [{"frequency_cm-1": 50, "symmetry": "A1 (∥ c)", "relative_intensity": 3, "raman_active": true, "kinetic_energy": "Sr 90%"}, {"frequency_cm-1": 56, "symmetry": "B2 (∥ b)", "relative_intensity": 6, "raman_active": true, "kinetic_energy": "Sr 87%"}, {"frequency_cm-1": 73, "symmetry": "B1 (∥ a)", "relative_intensity": 0, "raman_active": true, "kinetic_energy": "O 52%, Al 45%"}, {"frequency_cm-1": 75, "symmetry": "A2", "relative_intensity": null, "raman_active": true, "kinetic_energy": "O 45%, Al 42%"}, {"frequency_cm-1": 89, "symmetry": "B1 (∥ a)", "relative_intensity": 11, "raman_active": true, "kinetic_energy": "Sr 66%, O 22%"}, {"frequency_cm-1": 103, "symmetry": "B2 (∥ b)", "relative_intensity": 4, "raman_active": true, "kinetic_energy": "Sr 65%, O 19%, Al 16%"}, {"frequency_cm-1": 110, "symmetry": "A1 (∥ c)", "relative_intensity": 6, "raman_active": true, "kinetic_energy": "Sr 64%, O 21%"}, {"frequency_cm-1": 124, "symmetry": "A2", "relative_intensity": null, "raman_active": true, "kinetic_energy": "Sr 85%"}, {"frequency_cm-1": 143, "symmetry": "A2", "relative_intensity": null, "raman_active": true, "kinetic_energy": "O 75%, Al 25%"}, {"frequency_cm-1": 162, "symmetry": "B2 (∥ b)", "relative_intensity": 0, "raman_active": true, "kinetic_energy": "O 80%, Al 19%"}, {"frequency_cm-1": 165, "symmetry": "A1 (∥ c)", "relative_intensity": 0, "raman_active": true, "kinetic_energy": "O 89%"}, {"frequency_cm-1": 173, "symmetry": "A1 (∥ c)", "relative_intensity": 0, "raman_active": true, "kinetic_energy": "O 65%, Al 26%"}, {"frequency_cm-1": 175, "symmetry": "B2 (∥ b)", "relative_intensity": 1, "raman_active": true, "kinetic_energy": "O 73%, Al 24%"}, {"frequency_cm-1": 176, "symmetry": "B1 (∥ a)", "relative_intensity": 1, "raman_active": true, "kinetic_energy": "O 89%"}, {"frequency_cm-1": 179, "symmetry": "A2", "relative_intensity": null, "raman_active": true, "kinetic_energy": "O 72%, Al 28%"}, {"frequency_cm-1": 201, "symmetry": "B2 (∥ b)", "relative_intensity": 0, "raman_active": true, "kinetic_energy": "O 60%, Al 30%"}, {"frequency_cm-1": 221, "symmetry": "A1 (∥ c)", "relative_intensity": 0, "raman_active": true, "kinetic_energy": "O 69%, Al 29%"}, {"frequency_cm-1": 222, "symmetry": "A2", "relative_intensity": null, "raman_active": true, "kinetic_energy": "O 74%, Al 26%"}, {"frequency_cm-1": 243, "symmetry": "B1 (∥ a)", "relative_intensity": 0, "raman_active": true, "kinetic_energy": "O 52%, Al 48%"}, {"frequency_cm-1": 267, "symmetry": "A1 (∥ c)", "relative_intensity": 0, "raman_active": true, "kinetic_energy": "O 88%"}, {"frequency_cm-1": 282, "symmetry": "A2", "relative_intensity": null, "raman_active": true, "kinetic_energy": "Al 59%, O 41%"}, {"frequency_cm-1": 295, "symmetry": "B1 (∥ a)", "relative_intensity": 0, "raman_active": true, "kinetic_energy": "O 84%, Al 15%"}, {"frequency_cm-1": 303, "symmetry": "B2 (∥ b)", "relative_intensity": 4, "raman_active": true, "kinetic_energy": "O 83%, Al 17%"}, {"frequency_cm-1": 310, "symmetry": "B2 (∥ b)", "relative_intensity": 10, "raman_active": true, "kinetic_energy": "O 72%, Al 26%"}, {"frequency_cm-1": 316, "symmetry": "A2", "relative_intensity": null, "raman_active": true, "kinetic_energy": "O 60%, Al 40%"}, {"frequency_cm-1": 317, "symmetry": "A1 (∥ c)", "relative_intensity": 9, "raman_active": true, "kinetic_energy": "O 55%, Al 44%"}, {"frequency_cm-1": 343, "symmetry": "B1 (∥ a)", "relative_intensity": 9, "raman_active": true, "kinetic_energy": "O 53%, Al 46%"}, {"frequency_cm-1": 343, "symmetry": "A1 (∥ c)", "relative_intensity": 17, "raman_active": true, "kinetic_energy": "O 75%, Al 22%"}, {"frequency_cm-1": 362, "symmetry": "A2", "relative_intensity": null, "raman_active": true, "kinetic_energy": "O 68%, Al 32%"}, {"frequency_cm-1": 374, "symmetry": "B2 (∥ b)", "relative_intensity": 14, "raman_active": true, "kinetic_energy": "O 72%, Al 28%"}, {"frequency_cm-1": 382, "symmetry": "A2", "relative_intensity": null, "raman_active": true, "kinetic_energy": "Al 68%, O 32%"}, {"frequency_cm-1": 392, "symmetry": "A1 (∥ c)", "relative_intensity": 1, "raman_active": true, "kinetic_energy": "Al 55%, O 44%"}, {"frequency_cm-1": 394, "symmetry": "B2 (∥ b)", "relative_intensity": 7, "raman_active": true, "kinetic_energy": "O 77%, Al 21%"}, {"frequency_cm-1": 400, "symmetry": "B1 (∥ a)", "relative_intensity": 2, "raman_active": true, "kinetic_energy": "O 52%, Al 48%"}, {"frequency_cm-1": 406, "symmetry": "B1 (∥ a)", "relative_intensity": 3, "raman_active": true, "kinetic_energy": "O 65%, Al 34%"}, {"frequency_cm-1": 414, "symmetry": "A1 (∥ c)", "relative_intensity": 4, "raman_active": true, "kinetic_energy": "O 54%, Al 46%"}, {"frequency_cm-1": 449, "symmetry": "B2 (∥ b)", "relative_intensity": 3, "raman_active": true, "kinetic_energy": "Al 50%, O 49%"}, {"frequency_cm-1": 464, "symmetry": "A1 (∥ c)", "relative_intensity": 0, "raman_active": true, "kinetic_energy": "O 57%, Al 43%"}, {"frequency_cm-1": 468, "symmetry": "A2", "relative_intensity": null, "raman_active": true, "kinetic_energy": "O 58%, Al 42%"}, {"frequency_cm-1": 534, "symmetry": "B1 (∥ a)", "relative_intensity": 0, "raman_active": true, "kinetic_energy": "Al 71%, O 29%"}, {"frequency_cm-1": 552, "symmetry": "B2 (∥ b)", "relative_intensity": 0, "raman_active": true, "kinetic_energy": "Al 73%, O 27%"}, {"frequency_cm-1": 609, "symmetry": "B1 (∥ a)", "relative_intensity": 2, "raman_active": true, "kinetic_energy": "Al 55%, O 45%"}, {"frequency_cm-1": 612, "symmetry": "A2", "relative_intensity": null, "raman_active": true, "kinetic_energy": "O 50%, Al 50%", "motion": "stretches Al–O"}, {"frequency_cm-1": 613, "symmetry": "A1 (∥ c)", "relative_intensity": 0, "raman_active": true, "kinetic_energy": "O 60%, Al 40%"}, {"frequency_cm-1": 623, "symmetry": "B2 (∥ b)", "relative_intensity": 5, "raman_active": true, "kinetic_energy": "Al 55%, O 45%"}, {"frequency_cm-1": 635, "symmetry": "B1 (∥ a)", "relative_intensity": 36, "raman_active": true, "kinetic_energy": "Al 51%, O 49%", "motion": "stretches Al–O"}, {"frequency_cm-1": 649, "symmetry": "B2 (∥ b)", "relative_intensity": 12, "raman_active": true, "kinetic_energy": "O 69%, Al 31%", "motion": "stretches Al–O"}, {"frequency_cm-1": 673, "symmetry": "A1 (∥ c)", "relative_intensity": 62, "raman_active": true, "kinetic_energy": "O 55%, Al 45%", "motion": "stretches Al–O"}, {"frequency_cm-1": 685, "symmetry": "A2", "relative_intensity": null, "raman_active": true, "kinetic_energy": "Al 68%, O 32%", "motion": "stretches Al–O"}, {"frequency_cm-1": 698, "symmetry": "B2 (∥ b)", "relative_intensity": 15, "raman_active": true, "kinetic_energy": "Al 63%, O 37%", "motion": "stretches Al–O"}, {"frequency_cm-1": 699, "symmetry": "A1 (∥ c)", "relative_intensity": 17, "raman_active": true, "kinetic_energy": "Al 67%, O 33%", "motion": "stretches Al–O"}, {"frequency_cm-1": 710, "symmetry": "A2", "relative_intensity": null, "raman_active": true, "kinetic_energy": "O 80%, Al 20%", "motion": "stretches Al–O"}, {"frequency_cm-1": 718, "symmetry": "B1 (∥ a)", "relative_intensity": 16, "raman_active": true, "kinetic_energy": "O 73%, Al 27%", "motion": "stretches Al–O"}, {"frequency_cm-1": 722, "symmetry": "A1 (∥ c)", "relative_intensity": 0, "raman_active": true, "kinetic_energy": "O 73%, Al 27%", "motion": "stretches Al–O"}, {"frequency_cm-1": 727, "symmetry": "A2", "relative_intensity": null, "raman_active": true, "kinetic_energy": "O 75%, Al 25%", "motion": "stretches Al–O"}, {"frequency_cm-1": 729, "symmetry": "B2 (∥ b)", "relative_intensity": 62, "raman_active": true, "kinetic_energy": "O 73%, Al 27%", "motion": "stretches Al–O"}, {"frequency_cm-1": 730, "symmetry": "A1 (∥ c)", "relative_intensity": 50, "raman_active": true, "kinetic_energy": "O 69%, Al 31%", "motion": "stretches Al–O"}, {"frequency_cm-1": 749, "symmetry": "B1 (∥ a)", "relative_intensity": 15, "raman_active": true, "kinetic_energy": "O 80%, Al 20%", "motion": "stretches Al–O"}, {"frequency_cm-1": 765, "symmetry": "B2 (∥ b)", "relative_intensity": 17, "raman_active": true, "kinetic_energy": "O 78%, Al 22%", "motion": "stretches Al–O"}, {"frequency_cm-1": 837, "symmetry": "A2", "relative_intensity": null, "raman_active": true, "kinetic_energy": "O 91%", "motion": "stretches Al–O"}, {"frequency_cm-1": 856, "symmetry": "B1 (∥ a)", "relative_intensity": 0, "raman_active": true, "kinetic_energy": "O 78%, Al 22%", "motion": "stretches Al–O"}, {"frequency_cm-1": 857, "symmetry": "B2 (∥ b)", "relative_intensity": 42, "raman_active": true, "kinetic_energy": "O 78%, Al 22%", "motion": "stretches Al–O"}, {"frequency_cm-1": 866, "symmetry": "A1 (∥ c)", "relative_intensity": 23, "raman_active": true, "kinetic_energy": "O 82%, Al 18%", "motion": "stretches Al–O"}, {"frequency_cm-1": 873, "symmetry": "B1 (∥ a)", "relative_intensity": 100, "raman_active": true, "kinetic_energy": "O 69%, Al 31%", "motion": "stretches Al–O"}, {"frequency_cm-1": 877, "symmetry": "A2", "relative_intensity": null, "raman_active": true, "kinetic_energy": "O 69%, Al 31%", "motion": "stretches Al–O"}, {"frequency_cm-1": 879, "symmetry": "A1 (∥ c)", "relative_intensity": 17, "raman_active": true, "kinetic_energy": "O 69%, Al 31%", "motion": "stretches Al–O"}, {"frequency_cm-1": 905, "symmetry": "B1 (∥ a)", "relative_intensity": 3, "raman_active": true, "kinetic_energy": "O 72%, Al 28%", "motion": "stretches Al–O"}, {"frequency_cm-1": 936, "symmetry": "A2", "relative_intensity": null, "raman_active": true, "kinetic_energy": "O 70%, Al 30%", "motion": "stretches Al–O"}, {"frequency_cm-1": 966, "symmetry": "B2 (∥ b)", "relative_intensity": 3, "raman_active": true, "kinetic_energy": "O 61%, Al 39%", "motion": "stretches Al–O"}]}, "ground_state": {"method": "r²SCAN", "program": "dft", "energy_above_hull_meV_per_atom": 81, "magnetic_order": "none"}, "notes_on_the_results": {"notes": ["The Born charges, as means over directions and each element's atoms, are 2.52 for Sr, 2.51 for Al and −1.79 for O. A line's dipole needn't follow from the mean Born charges, since their principal values run from −2.28 to −1.26 for O.", "The remaining notes are on the crystal's structure and ground state.", "Another structure of this formula, a measured one (COD 9007445) in space group C2/c, lies 68 meV per atom below the crystal."]}, "run_times": {"this_property": ["r²SCAN DFPT Γ-point phonons, permittivity and Born charges with their ground state (24 atoms, 32 k-points, further k-points of its own for the field's response): 53 s on 16 vCPUs (AMD EPYC)."]}}